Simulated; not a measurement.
{"formula": "FeCr2TiO6", "space_group": "P1", "property": "band gap and magnetic moments under pressure", "method": {"name": "r²SCAN+U (U = 2.5 eV on Fe, 1 eV on Cr and 1.4 eV on Ti), from cells of slightly less and more volume with the shape and atoms relaxed, at 0 K", "program": "dft", "known_error": "In our tests of r²SCAN on nine mostly stiff crystals without moments, the gap's dE/d ln V was on average 1.0 eV from the measured one and its dE/dP 7 meV per GPa, though a soft crystal's error per GPa can be many times that, and those tests say nothing of a magnet's slopes."}, "notes": ["The remaining notes are on the crystal's structure and ground state.", "In our tests on oxides, the gap in r²SCAN with a U missed measured ones by 0.5 eV on average, and was about as often too wide as too narrow.", "r²SCAN+U can choose the wrong magnetic order, or give one to a crystal that really has none.", "With a U, an order of the d orbitals can distort a crystal far more than it really does."], "caution": "Some of these results are doubtful; see the notes after them.", "values": {"gap_slope_with_pressure_meV_per_GPa": 0.9, "gap_slope_with_log_volume_eV": -0.19, "least_direct_gap_slope_with_log_volume_eV": -0.45, "log_moment_slope_with_log_volume": 0.23, "hydrostatic_bulk_modulus_GPa": 212}, "structure": {"cell": {"a": 5.038, "b": 5.055, "c": 5.404, "alpha": 62.57, "beta": 62.73, "gamma": 60.21}, "sites": [["Fe", "1a", 0, 0, 0], ["Cr", "1a", 0.2956, 0.2964, 0.1195], ["Cr", "1a", 0.7942, 0.7945, 0.6225], ["Ti", "1a", 0.4947, 0.4991, 0.5145], ["O", "1a", 0.0928, 0.4162, 0.8236], ["O", "1a", 0.2013, 0.8897, 0.3395], ["O", "1a", 0.417, 0.6742, 0.8289], ["O", "1a", 0.5688, 0.2026, 0.3475], ["O", "1a", 0.678, 0.0886, 0.829], ["O", "1a", 0.8884, 0.5675, 0.3465]], "relaxed_in": "r²SCAN+U (U = 2.5 eV on Fe, 1 eV on Cr and 1.4 eV on Ti)", "starting_structure": "a calculated one from the Alexandria database"}, "ground_state": {"method": "r²SCAN+U", "program": "dft", "energy_above_hull_meV_per_atom": 48, "band_gap_eV": 1.53, "magnetic_order": "ferrimagnetic"}, "notes_on_the_results": {"notes": ["With 2% less and more volume (steps of 0.02 in ln V), and the shape and atoms relaxed, in the same magnetic order, the pressure changes by +4.44 and −4.06 GPa, which is a bulk modulus of 212 GPa. Each 1% of volume changes a by 0.29%, b by 0.31% and c by 0.36%, and the angles too.", "The r²SCAN+U gap changes by +1 meV when squeezed and by −6 meV when stretched, so dE/d ln V is −0.19 eV and dE/dP is 0.9 meV per GPa. The two sides differ, so that slope is rough.", "The least direct gap changes by +8 meV when squeezed and by −10 meV when stretched, so its dE/d ln V is −0.45 eV and its dE/dP is 2.1 meV per GPa.", "The integral of the spin density's size, which is 0.99 μB per atom, changes by −0.45% when squeezed and by +0.45% when stretched, so d ln m/d ln V is 0.23. The net moment doesn't change.", "A slope of under 1 eV in the volume is within the method's error, so even its sign is unsure.", "The remaining notes are on the crystal's structure and ground state.", "The crystal's structure is within 0.1 Å of space group R3.", "The crystal's relaxation began in space group R3 with 10 atoms in the primitive cell, and didn't keep that symmetry."]}, "run_times": {"this_property": ["r²SCAN+U relaxation in a fixed cell, 11 runs (10 atoms, 448 k-points, spin-polarised): from 29 s (1 step) to 4.2 min (5 steps) on 16 vCPUs (AMD EPYC), summing to 25 min.", "r²SCAN+U single point with band energies, 3 runs (10 atoms, 448 k-points, spin-polarised): from 36 s (bands at 158 k-points) to 59 s (bands at 116 k-points) on 16 vCPUs (AMD EPYC), summing to 2.2 min.", "Together these used 7.2 vCPU-hours."]}}